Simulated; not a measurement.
{"material": "amorphous Ge₃₆Si₉Te₂₈.₆Se₂₆.₄", "family": "chalcogenide glasses", "design": {"Ge": 36, "As": 0, "Sb": 0, "Si": 9, "Ga": 0, "chalcogens": {"Te": 52, "Se": 48}}, "nominal_atomic_percent": {"Ge": 36, "Si": 9, "Te": 28.6, "Se": 26.4}, "method": "A learned potential (a NEP fitted to r²SCAN-D3) cooled 16 melts of about 400 atoms from 1400 K at 0.5 K/ps in LAMMPS. The melts were cooled under 0.1 GPa, which was then released. The densities and neighbours are the potential's, at 300 K, over the 16 that stayed amorphous. The mean coordination counts an atom's neighbours, which lie within 1.18 times the sum of the covalent radii. The neighbours are counted in the same way. The rest are means over small cells, which the potential quenched faster. r²SCAN-D3 in the DFT code relaxed the atoms without spin, in a cell whose volume the potential had set, and HSE06 was run on the result. A gap lies between a cell's highest filled and lowest empty levels at Γ. The gap without tail states leaves about four orbitals per hundred atoms out of each band. The formation energy is from the elements' crystals, with no correction. The quench is many orders of magnitude faster than any real melt's, and the glass has no hydrogen or pores, so a deposited film may be denser or lighter. This composition may crystallise or unmix when it is really melted. In tests r²SCAN-D3 lowered the potential's resting cells by 20 to 75 meV/atom, so the potential's structures are approximate.", "check_against_measurements": {"summary": "This method's density was compared with 44 bulk chalcogenide glasses. It was 5% low on average and 12% low at worst, and a change between any two was off by 4.4% (root mean square). Between like glasses of one series it did no better than keeping the volume of an atom constant. The error follows the composition, for a reason that is unchecked. Ge–As–Se glasses with at most 25% Ge and at least 60% Se were 6 to 10% too light and GeS₂ 12%, while selenides with 33 to 40% Ge were within 2%, glasses with Ga within about 3%, and tellurides 0 to 5% too light. The number density is the same quantity over the known mean mass, so it has the same errors. No deposited film was compared, and nor was any gap, formation energy or coordination number.", "properties": {"density": {"bar": "met", "least_change_taken_as_resolved": "13%"}, "number density": {"bar": "met", "least_change_taken_as_resolved": "13%"}}}, "density_g_per_cm3": {"mean": 4.67, "standard_error": 0.013}, "atoms_per_nm3": {"mean": 32.693, "standard_error": 0.093}, "mean_coordination": {"mean": 2.956, "standard_error": 0.007}, "formation_energy_ev_per_atom": {"mean": -0.077, "standard_error": 0.004}, "r2scan_gap_ev": {"mean": 0.645, "standard_error": 0.132}, "r2scan_gap_without_tail_states_ev": {"mean": 1.336, "standard_error": 0.05}, "hse06_gap_ev": {"mean": 0.908, "standard_error": 0.157}, "hse06_gap_without_tail_states_ev": {"mean": 1.69, "standard_error": 0.053}, "each_glass_density_g_per_cm3": [4.665, 4.672, 4.699, 4.678, 4.676, 4.786, 4.696, 4.651, 4.566, 4.707, 4.651, 4.587, 4.659, 4.602, 4.726, 4.697], "neighbours": {"Ge": {"Ge": {"number": 0.945, "distance_angstrom": 2.564}, "Si": {"number": 0.047, "distance_angstrom": 2.443}, "Se": {"number": 0.939, "distance_angstrom": 2.504}, "Te": {"number": 1.7, "distance_angstrom": 2.738}}, "Si": {"Ge": {"number": 0.188, "distance_angstrom": 2.443}, "Si": {"number": 0.087, "distance_angstrom": 2.352}, "Se": {"number": 2.675, "distance_angstrom": 2.295}, "Te": {"number": 1.05, "distance_angstrom": 2.542}}, "Se": {"Ge": {"number": 1.28, "distance_angstrom": 2.504}, "Si": {"number": 0.912, "distance_angstrom": 2.295}, "Te": {"number": 0.001, "distance_angstrom": 2.923}}, "Te": {"Ge": {"number": 2.139, "distance_angstrom": 2.738}, "Si": {"number": 0.33, "distance_angstrom": 2.542}, "Se": {"number": 0.001, "distance_angstrom": 2.923}, "Te": {"number": 0.014, "distance_angstrom": 2.966}}}, "small_cells": {"asked": 6, "relaxed": 6, "with_hse06": 6, "whose_relaxation_ended_early": 0, "with_crystalline_order": 0}, "run_times": ["a learned potential's quench at 0.5 K/ps in LAMMPS, 4 melts to a run, 4 runs (399 to 401 atoms): 5,424 to 5,982 s each on 4 vCPUs (AMD EPYC).", "a learned potential's quench of 6 small cells in LAMMPS (80 atoms): 209 s on 4 vCPUs (AMD EPYC).", "r²SCAN-D3 relaxation, 6 runs (78 to 81 atoms): 91 to 453 s each on 16 vCPUs (AMD EPYC, Intel Xeon).", "r²SCAN-D3 single point, 6 runs (78 to 81 atoms): 9 to 19 s each on 16 vCPUs (AMD EPYC, Intel Xeon).", "HSE06 single point, 6 runs (78 to 81 atoms): 24 to 54 s each on 16 vCPUs (AMD EPYC, Intel Xeon)."]}